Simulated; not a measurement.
{"formula": "TiPtCuZn", "space_group": "F-43m", "property": "plasma frequency and Fermi velocity", "method": {"name": "r²SCAN", "program": "The DFT code and BoltzTraP2 26.3.1", "known_error": "In our tests on 28 metals, its plasma frequencies missed the measured ones by 13% in the median and were mostly too high, most of all in the magnets Fe and FeSn, at 1.7 and 2.6 times the measured."}, "notes": ["BoltzTraP2 interpolated the bands from 120 irreducible k-points. The sums over the Fermi surface are at 300 K, without spin–orbit coupling. The plasma frequency is Drude's, unscreened. All electrons are taken to have one mean free path λ, which isn't calculated. Correlations that make electrons heavier are left out."], "values": {"plasma_frequency_eV": 4.16, "rms_fermi_velocity_1e5_m_per_s": 3.67, "resistivity_times_mean_free_path_1e-16_ohm_m2": 10.6}, "structure": {"cell": {"a": 6.09}, "sites": [["Ti", "4a", 0, 0, 0], ["Pt", "4c", 0.25, 0.25, 0.25], ["Cu", "4d", 0.75, 0.75, 0.75], ["Zn", "4b", 0.5, 0.5, 0.5]], "relaxed_in": "r²SCAN", "starting_structure": "a calculated one from the Open Quantum Materials Database"}, "ground_state": {"method": "r²SCAN", "program": "dft", "energy_above_hull_meV_per_atom": 38, "magnetic_order": "none"}, "notes_on_the_results": {"notes": ["On their own k-mesh, these sums have 0.70 states per eV and atom at the Fermi level."]}, "run_times": {"this_property": ["r²SCAN single point with band energies, 3 runs (4 atoms, 9×9×9 k-mesh): from 7 s (bands at 56 k-points) to 16 s (bands at 320 k-points) on 4 vCPUs (AMD EPYC), summing to 31 s.", "BoltzTraP2, band interpolation and Boltzmann transport, 2 runs (4 atoms, 4 bands): 5 s (120 irreducible k-points) and 6 s (56 irreducible k-points) on 4 vCPUs (AMD EPYC).", "Together these used 2.8 vCPU-minutes."]}}